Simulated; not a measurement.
{"material": "rutile TiO₂ with 2 Lu for Ti and 1 O vacancy in 16 formula units, in the lowest arrangement found, stress-free", "wanted": "its permittivity, soft modes and gap, as a capacitor's dielectric", "series": ["rutile TiO₂ with 2 M for Ti and 1 O vacancy in 16 formula units, in the lowest arrangement found, stress-free: M changes", "rutile TiO₂ with n times 2 Lu for Ti and 1 O vacancy, in the lowest arrangement found, stress-free: the share changes"], "method": "Plane-wave PAW DFT in VASP 6.6.1 (a patched build, r10 and r13), at 0 K and without spin, in a neutral periodic cell, Ti₁₄Lu₂O₃₁. It has a cutoff of 600 eV, mostly the GW potentials, a correction for Pulay stress, and 8 k-points, moved a quarter of a step off Γ. The 4f shell of Lu is held in the core. The learned potential PET-MAD relaxed all 44 distinct arrangements of the added and missing atoms. It then searched for distortions from 218 shaken starts, and PBEsol relaxed its lowest 7 minima and went on from the lowest. The arrangements had two searches, of which the second and longer favoured symmetric ones, and replaced the first only if PBEsol put it 3 meV per formula unit lower. As the cell repeats, its added Lu atoms form endless rows of sites under 4.7 Å apart. Each functional relaxed the atoms and the lattice itself, and went on downhill wherever a vibration at Γ was unstable, alone or with a strain, whose stiffness was taken from the learned potential. So only distortions with this cell's period were tried. Force constants are by central differences: along all 138 directions in PBEsol, and along the soft and polar ones (19 in r²SCAN+rVV10 and 22 in the LDA) in the others, with PBEsol's between the rest. Optical permittivities and Born charges are by perturbation theory, which VASP doesn't have for meta-GGAs. So each permittivity that is labelled r²SCAN+rVV10 has that functional's structure and forces, but PBEsol's optical part and Born charges on that structure. For fields of 1 MV/cm, the atoms are relaxed at fixed strain under the field's forces on their zero-field Born charges, with the symmetry that the field leaves. Gaps are on a finer mesh through Γ. A hybrid's is for the r²SCAN+rVV10 structure, as PBEsol's gap there plus the hybrid's change from it on a coarse mesh. The dielectric-dependent hybrid is PBE0 with its share of exact exchange set to 1 over PBEsol's mean optical permittivity there.", "definitions": "Permittivities are relative and at fixed strain, for one domain with classical ions at 0 K, and have no part from moving walls, hopping defects or carriers. a, b and c are the conventional axes of the ideal rutile structure, as this cell deforms them. Where it shears them, values along a, b and c are along the three perpendicular directions that lie nearest to them. A mean is a third of the trace. A numerical range is for every force constant being 0.1 eV/Å² stiffer or softer, and a permittivity is given as over a value where a direction that carries a dipole is too flat to resolve. The permittivity between two fields is the change in electric displacement over the change in field, each applied to the relaxed cell. An axis's soft mode is the lowest transverse vibration that gives at least a tenth of the ions' permittivity along it, or else the one that gives most. Where several give about a tenth, a slight change in the forces can change which that is. A negative frequency is an imaginary one. A polar distortion is one that allows a polarisation which the ions on their ideal sites wouldn't, and may be only a dopant's off-centring. Shifts are from the nearest ideal sites, less the anions' mean shift. Their polarisation has no part from the electrons, and includes that of the atoms that move around a dopant or vacancy, which isn't ferroelectricity. Space groups hold within 0.012 Å, and coordinations are Hoppe's effective ones. A cell's framework is the bonds of the cations on Ti's sites, up to 1.3 times each one's mean length. The cell counts as its phase while it keeps most of the ideal framework's bonds, gains few others, and keeps roughly its shape, so it may be tilted, distorted, or rebuilt around a dopant.", "known_errors": ["Against measurements, where the first method is judged by marks that were set beforehand. In these checks alone, a cell with any polar distortion counts as having a 1/ε of 0, since none of the measured crystals is ferroelectric.", "1/ε of rutile, anatase, SnO₂ and GeO₂ at room temperature, in r²SCAN+rVV10, PBEsol and the LDA: 7 values are off by a mean 27%, 31% and 21%, or with signs −23%, −31% and −19% (mark 20%). That misses.", "1/ε of rutile, titanates and BaZrO₃ under 50 K, in r²SCAN+rVV10, PBEsol and the LDA: 6 values are off by a mean 32%, 49% and 31%, or with signs −27%, −49% and −2.7% (mark 20%). That misses.", "1/ε between undoped oxides or their axes, in r²SCAN+rVV10, PBEsol and the LDA: 20 changes are off by 23%, 24% and 26% of their mean size (mark 50%); the sign is right in 20, 20 and 20 of 20 (mark 80%). That passes. Scored again afterwards, with each polar cell's own permittivity: 20 changes are off by 24%, 26% and 26% of their mean size; the sign is right in 20, 19 and 20 of 20.", "1/ε with doping or alloying, in rutile, perovskites and MgO, where Al in rutile has only a sign, in r²SCAN+rVV10, PBEsol and the LDA: 7 changes are off by 132%, 122% and 136% of their mean size (mark 50%); the sign is right in 8, 5 and 7 of 10 (mark 80%). That misses. Scored again afterwards, with each polar cell's own permittivity: 7 changes are off by 62%, 72% and 63% of their mean size; the sign is right in 8, 6 and 7 of 10.", "SrTiO₃'s permittivity between ±1 MV/cm at room temperature, from a fit that is probably extrapolated, and which of two directions in rutile a field lowers more, in r²SCAN+rVV10, PBEsol and the LDA: 1 value is off by 39%, 54% and 17%, or with signs 39%, 54% and 17% (mark 30%); the sign is right in 1, 1 and 1 of 1 (mark 100%). That misses.", "Undoped oxides' soft modes at room temperature, in r²SCAN+rVV10, PBEsol and the LDA: 11 values are off by a mean 17%, 27% and 15%, or with signs −14%, −27% and −9% (mark 15%). That misses.", "Undoped oxides' lattice constants at room temperature, in r²SCAN+rVV10, PBEsol and the LDA: 12 values are off by a mean 0.2%, 0.3% and 1.2%, or with signs −0.2%, −0.3% and −1.2% (mark 0.5%). That passes.", "Undoped oxides' optical permittivity, which for the first method is PBEsol's on its structure, in r²SCAN+rVV10, PBEsol and the LDA: 7 values are off by a mean 15%, 16% and 15%, or with signs 15%, 16% and 15% (mark 10%). That misses.", "Undoped oxides' gaps, mostly optical ones, in HSE06, the dielectric-dependent hybrid, r²SCAN+rVV10, PBEsol and the LDA: 18 values are off by a mean 8%, 6%, 29%, 42% and 40%, or with signs −2.6%, 3.0%, −29%, −42% and −40% (mark 10%); 11 changes are off by 38%, 20%, 38%, 48% and 43% of their mean size (mark 50%); the sign is right in 10, 11, 10, 9 and 10 of 11 (mark 80%). That passes.", "Undoped rutile TiO₂ is much too soft here. Its permittivity in r²SCAN+rVV10 is about 270 along a and 440 along c, against a measured 90 and 167 at room temperature, and 115 and 251 at 4 K (Samara and Peercy). So it probably turns polar too readily with strain or dopants. In PBEsol even the stress-free crystal distorts, by its vibration at (½, ½, ¼), which the real one doesn't.", "A ferroelectric cell's permittivity is that of one frozen domain. So a dopant or strain that makes it more polar can lower it here, and yet raise it at room temperature, by bringing the Curie point nearer. No such permittivity has a check against measurements.", "A finer k-mesh moved a soft mode's force constant by up to 0.1 eV/Å² in rutile, anatase and SrTiO₃, which is about 3% of a permittivity of 100, and 30% of one of 1,000. Equivalent axes can differ by as much. Four cases were repeated whole on finer meshes, which moved their gaps by under 1%.", "In the first 63 repeats in Quantum ESPRESSO, with other potentials, PBEsol's 1/ε differed by a median 3%. Soft crystals differed more: KTaO₃'s permittivity was about 330 here and 2,500 there, and BaO's 109 and 75.", "A doped cell is one arrangement, and not an average over them. So the arrangement, and the cell's shape, can decide the sign of a change, and of a trend with the share.", "The learned potential slightly favours polar forms. Of the first 135 cells that were searched again from another seed, two ended lower, by 1 and 4 meV per formula unit. "], "doubts": ["Some of these results are doubtful; see the notes after them."], "static_permittivity_along_a_b_c": {"r²SCAN+rVV10": [63.0, 66.6, 200], "PBEsol": [67.5, 69.3, 194], "LDA": [65.0, 68.7, 232]}, "mean_static_permittivity": {"r²SCAN+rVV10": 110, "PBEsol": 110, "LDA": 122}, "principal_static_permittivities": {"r²SCAN+rVV10": [34.0, 89.5, 206], "PBEsol": [33.9, 94.3, 203], "LDA": [37.1, 86.3, 243]}, "optical_permittivity_along_a_b_c": {"PBEsol on the r²SCAN+rVV10 structure": [6.27, 6.24, 7.23], "PBEsol": [6.2, 6.17, 7.17], "LDA": [6.38, 6.35, 7.33]}, "along c (the most polarisable axis in PBEsol)": {"static_permittivity's_numerical_range": {"r²SCAN+rVV10": [172, 246], "PBEsol": [168, 236], "LDA": [194, 304]}, "permittivity_between_fields_of_±1_MV_per_cm": {"r²SCAN+rVV10": 195, "PBEsol": 220, "LDA": 213}, "polarisation_gained_in_each_field_uC_per_cm2": {"r²SCAN+rVV10": [21.0, 13.44], "PBEsol": [24.18, 14.6], "LDA": [23.58, 13.99]}, "energy_stored_in_each_field_J_per_cm3": {"r²SCAN+rVV10": [9.19, 6.28], "PBEsol": [10.5, 7.15], "LDA": [10.27, 6.26]}}, "soft_mode_along_a_b_c_per_cm": {"r²SCAN+rVV10": [141, 141, 51], "PBEsol": [190, 190, 51], "LDA": [192, 192, 47]}, "its_share_of_the_ions'_permittivity": {"r²SCAN+rVV10": [0.13, 0.1, 0.57], "PBEsol": [0.18, 0.15, 0.55], "LDA": [0.12, 0.12, 0.66]}, "the_cell's_lowest_and_highest_optical_vibration_per_cm": {"PBEsol": [34, 830]}, "gap_eV": {"r²SCAN+rVV10": 2.48, "PBEsol": 2.12, "LDA": 2.09, "HSE06": 3.69, "dielectric-dependent hybrid": 3.51}, "dielectric-dependent_hybrid's_share_of_exact_exchange": 0.152, "space_group": {"r²SCAN+rVV10": "P1, whose arrangement is itself polar", "PBEsol": "P1, whose arrangement is itself polar", "LDA": "P1, whose arrangement is itself polar"}, "a_b_c_A": {"r²SCAN+rVV10": [4.623, 4.642, 3.025], "PBEsol": [4.633, 4.652, 3.016], "LDA": [4.58, 4.603, 2.994]}, "angles_deg": {"r²SCAN+rVV10": [90.1, 89.8, 92.4], "PBEsol": [90.1, 89.7, 92.5], "LDA": [90.1, 89.8, 92.2]}, "volume_per_formula_unit_A3": {"r²SCAN+rVV10": 32.43, "PBEsol": 32.47, "LDA": 31.54}, "mean_polar_shift_of_Ti_along_a_b_c_A": {"r²SCAN+rVV10": [-0.044, 0.043, -0.016], "PBEsol": [-0.049, 0.049, -0.022], "LDA": [-0.039, 0.037, -0.014]}, "polarisation_of_the_ions'_shifts_by_formal_charges_uC_per_cm2": {"r²SCAN+rVV10": 10.3, "PBEsol": 11.8, "LDA": 9.1}, "what_explains_them_in_r²SCAN+rVV10": {"by_element": {"Ti": {"mean_bond_A": 1.933, "shortest_bond_A": 1.762, "coordination": 5.4, "largest_shift_A": 0.44, "mean_PBEsol_born_charge_along_a_b_c_e": [5.64, 5.63, 6.77]}, "Lu": {"mean_bond_A": 2.165, "shortest_bond_A": 2.126, "coordination": 6.0, "largest_shift_A": 0.17, "mean_PBEsol_born_charge_along_a_b_c_e": [4.14, 4.13, 4.83]}, "O": {"largest_shift_A": 0.29, "mean_PBEsol_born_charge_along_a_b_c_e": [-2.82, -2.81, -3.37]}}, "framework's_bonds": {"ideal": 93, "lost": 0, "new": 0}, "cations_on_the_sites_beside_each_anion_vacancy": ["Ti Ti Ti"], "valence_edge": {"over_the_mean_potential_at_the_oxygen_cores_eV": 122.68, "elements'_shares": {"O": 0.98}}, "conduction_edge": {"over_the_mean_potential_at_the_oxygen_cores_eV": 125.15, "elements'_shares": {"Ti": 0.92, "O": 0.07}}}, "changes": {"from": "rutile TiO₂, stress-free", "1000 over the mean static permittivity": {"r²SCAN+rVV10": 6.0, "PBEsol": 7.0, "LDA": 4.1, "methods_agree_on_the_sign": "yes"}, "the permittivity between fields of ±1 MV/cm along the most polarisable axis": {"r²SCAN+rVV10": -109.0, "PBEsol": -195.0, "LDA": -59.0, "methods_agree_on_the_sign": "yes"}, "the gap, in eV": {"r²SCAN+rVV10": 0.27, "PBEsol": 0.25, "LDA": 0.25, "HSE06": 0.29, "dielectric-dependent hybrid": 0.51, "methods_agree_on_the_sign": "yes"}}, "r²SCAN+rVV10_structure": {"cell_A": [[4.538, 4.539, 6.055], [4.514, 4.551, -6.046], [-4.729, 4.743, -6.065]], "fractional_positions": {"Ti": "0.1382 0.3597 0.0264; 0.0091 0.9868 0.0129; 0.3875 0.1175 0.0256; 0.0011 0.5023 0.5169; 0.3812 0.6196 0.5073; 0.2448 0.2507 0.5138; 0.6107 0.3858 0.4715; 0.5029 0.9920 0.5089; 0.8951 0.1079 0.5493; 0.2610 0.7439 0.0224; 0.4665 0.5349 0.9558; 0.8936 0.6036 0.0280; 0.7370 0.2630 0.9389; 0.7577 0.7458 0.5178", "Lu": "0.1049 0.8905 0.4746; 0.6299 0.8716 0.0053", "O": "0.0658 0.1303 0.4781; 0.2238 0.2738 0.6951; 0.4557 0.0303 0.6765; 0.0326 0.4752 0.3038; 0.1033 0.5917 0.0046; 0.2703 0.2179 0.2985; 0.1517 0.1543 0.9980; 0.3558 0.3510 0.0066; 0.5938 0.1226 0.0024; 0.0372 0.9664 0.8165; 0.2784 0.7367 0.8058; 0.1689 0.6303 0.5087; 0.3580 0.8401 0.4925; 0.5295 0.4744 0.8043; 0.2239 0.7737 0.1988; 0.4054 0.3997 0.4956; 0.6028 0.5920 0.5013; 0.7729 0.2156 0.7842; 0.4728 0.5345 0.1846; 0.6455 0.1610 0.4843; 0.8432 0.3533 0.4936; 0.9468 0.0407 0.1568; 0.7165 0.7790 0.6919; 0.9785 0.5316 0.6999; 0.5250 0.9722 0.3040; 0.3899 0.9086 0.0085; 0.7993 0.7212 0.3285; 0.6680 0.6140 0.0185; 0.8659 0.8346 0.9956; 0.9002 0.3947 0.9980; 0.8747 0.9256 0.4940"}}, "notes_on_the_results": {"doubts": ["In the LDA a vibration that carries a dipole is so soft that the static permittivity along c (the most polarisable axis in PBEsol) is uncertain by more than 20%.", "In PBEsol a field of 1 MV/cm seems to switch the cell to another polarisation or form, which may even lie slightly lower, so the permittivity between the fields includes that jump, and may not be reversible.", "In r²SCAN+rVV10, PBEsol and the LDA the cell is polar, so its permittivity may be a frozen ferroelectric's, and far from that at room temperature."]}, "run_times": ["a search with the learned potential PET-MAD, 4 runs (47 atoms): 355 to 486 s each on 16 vCPUs (AMD EPYC, Intel Xeon).", "a search with the learned potential PET-MAD, 4 runs (47 atoms): 230 to 593 s each on 32 vCPUs (AMD EPYC, Intel Xeon).", "PBEsol relaxation in VASP, 29 runs (47 atoms): 110 to 1,237 s each on 32 vCPUs (AMD EPYC, Intel Xeon).", "PBEsol forces on displaced atoms in VASP, 45 runs (47 atoms): 1,156 to 3,396 s each on 32 vCPUs (AMD EPYC, Intel Xeon).", "r²SCAN+rVV10 relaxation in VASP, 12 runs (47 atoms): 517 to 2,702 s each on 32 vCPUs (AMD EPYC, Intel Xeon).", "PBEsol permittivity and Born charges by perturbation theory in VASP, 4 runs (47 atoms): 1,902 to 4,071 s each on 32 vCPUs (AMD EPYC).", "r²SCAN+rVV10 forces on displaced atoms in VASP, 17 runs (47 atoms): 980 to 2,624 s each on 32 vCPUs (AMD EPYC, Intel Xeon).", "LDA relaxation in VASP, 7 runs (47 atoms): 211 to 807 s each on 32 vCPUs (AMD EPYC, Intel Xeon).", "LDA forces on displaced atoms in VASP, 18 runs (47 atoms): 217 to 2,005 s each on 32 vCPUs (AMD EPYC, Intel Xeon).", "r²SCAN+rVV10 relaxation under constant forces in VASP, 8 runs (47 atoms): 980 to 4,276 s each on 32 vCPUs (AMD EPYC).", "r²SCAN+rVV10 levels on a fine mesh in VASP (47 atoms): 1,666 s on 32 vCPUs (Intel Xeon).", "PBEsol relaxation under constant forces in VASP, 4 runs (47 atoms): 491 to 1,242 s each on 32 vCPUs (AMD EPYC).", "PBEsol levels on a fine mesh in VASP, 5 runs (47 atoms): 548 to 1,200 s each on 32 vCPUs (AMD EPYC, Intel Xeon).", "LDA permittivity and Born charges by perturbation theory in VASP (47 atoms): 3,278 s on 32 vCPUs (AMD EPYC).", "LDA relaxation under constant forces in VASP, 4 runs (47 atoms): 572 to 1,254 s each on 32 vCPUs (AMD EPYC, Intel Xeon).", "LDA levels on a fine mesh in VASP (47 atoms): 1,439 s on 32 vCPUs (Intel Xeon).", "HSE06 single point in VASP, 4 runs (47 atoms): 1,597 to 2,108 s each on 32 vCPUs (AMD EPYC, Intel Xeon).", "dielectric-dependent hybrid single point in VASP (47 atoms): 2,376 s on 32 vCPUs (AMD EPYC)."]}